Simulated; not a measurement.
{"formula": "C11H14Cl3NO6", "space_group": "P2_1", "property": "spin–orbit splittings at the band edges", "method": {"name": "r²SCAN with spin–orbit coupling", "program": "dft", "known_error": "In our tests on 11 semiconductors with no atom heavier than tellurium, r²SCAN's split-off energies were typically 5% under the measured ones (in Carrier and Wei, arXiv:cond-mat/0403409), while its gaps are usually too narrow, and its spin splittings have had only one test against measurement (Sakano et al., arXiv:1205.3005)."}, "notes": ["The bands, and so the gap, were made self-consistent with spin–orbit coupling, with no atom moved.", "Coordinates of k are in the reciprocal axes of the conventional cell.", "The remaining notes are on the crystal's structure and ground state.", "In a crystal of molecules, the gap in r²SCAN+rVV10 was typically 35 to 45% narrower than by G₀W₀ in our tests."], "values": {"r²SCAN_gap_without_the_coupling_eV": 4.21, "r²SCAN_gap_with_the_coupling_eV": 4.21, "valence_top_at": "near k = (0.17, 0, −0.17)", "conduction_bottom_at": "zone-boundary point k = (0.5, 0, 0)", "valence_spin_splitting_meV": 4, "conduction_spin_splitting_meV": 0, "conduction_spin_splitting_coefficient_α_eV_Å": "under 0.05"}, "structure": {"cell": {"a": 8.864, "b": 5.994, "c": 13.52, "beta": 98.94}, "sites": [["C", "2a", 0.0398, 0, 0.2651], ["C", "2a", 0.1401, 0.0712, 0.1896], ["C", "2a", 0.2152, 0.0232, 0.962], ["C", "2a", 0.2508, 0.5575, 0.534], ["C", "2a", 0.2491, 0.3234, 0.1028], ["C", "2a", 0.2788, 0.0845, 0.069], ["C", "2a", 0.4064, 0.4162, 0.149], ["C", "2a", 0.4176, 0.0807, 0.7065], ["C", "2a", 0.4245, 0.4809, 0.2588], ["C", "2a", 0.4523, 0.0606, 0.0911], ["C", "2a", 0.4674, 0.3258, 0.5783], ["H", "2a", 0.091, 0.0402, 0.9496], ["H", "2a", 0.1623, 0.4389, 0.547], ["H", "2a", 0.2135, 0.7264, 0.5476], ["H", "2a", 0.193, 0.4332, 0.0442], ["H", "2a", 0.2447, 0.851, 0.9479], ["H", "2a", 0.2621, 0.132, 0.9097], ["H", "2a", 0.2722, 0.542, 0.4568], ["H", "2a", 0.3291, 0.9596, 0.7168], ["H", "2a", 0.3365, 0.6062, 0.2645], ["H", "2a", 0.4003, 0.2304, 0.75], ["H", "2a", 0.4366, 0.5556, 0.1041], ["H", "2a", 0.4176, 0.8429, 0.3789], ["H", "2a", 0.4709, 0.3202, 0.4981], ["H", "2a", 0.4903, 0.2155, 0.3406], ["O", "2a", 0.1434, 0.292, 0.1736], ["O", "2a", 0.388, 0.518, 0.6019], ["O", "2a", 0.396, 0.1288, 0.6019], ["O", "2a", 0.3956, 0.2972, 0.3178], ["O", "2a", 0.4731, 0.4034, 0.9292], ["O", "2a", 0.484, 0.739, 0.8607], ["N", "2a", 0.2112, 0.9396, 0.1392], ["Cl", "2a", 0.0426, 0.7077, 0.2806], ["Cl", "2a", 0.1027, 0.1306, 0.3819], ["Cl", "2a", 0.1512, 0.5854, 0.7821]], "relaxed_in": "r²SCAN+rVV10", "starting_structure": "a measured one from the Crystallography Open Database"}, "ground_state": {"method": "r²SCAN+rVV10", "program": "dft", "energy_above_hull_meV_per_atom": 318, "magnetic_order": "none"}, "notes_on_the_results": {"notes": ["Without the coupling, neither edge is a threefold level that lies clear of the other bands, so no split-off energy is given.", "Spins at the valence edge: the band's two branches lie 4.1 meV apart. The edge lies 0.132 Å⁻¹ from Γ, where time reversal makes them meet, and 6.4 meV higher than the band there. That is more than the splitting, so the edge has been moved by something else, and no linear coefficient describes it.", "Spins at the conduction edge: the band's two branches lie within 1 meV of each other. Near the zone-boundary point k = (0.5, 0, 0) they have no splitting that is linear in k, or one with a coefficient under 0.05 eV Å."]}, "run_times": {"this_property": ["r²SCAN single point, 2 runs (70 atoms): 8 s (18 k-points) and 17 s (60 k-points) on 16 vCPUs (AMD EPYC).", "r²SCAN single point with band energies, 3 runs (70 atoms, 18 k-points): from 29 s (bands at 11 k-points) to 87 s (bands at 43 k-points) on 16 vCPUs (Intel Xeon), summing to 2.7 min.", "r²SCAN+SOC single point with band energies (70 atoms, 18 k-points, with a search for the band edges over many further k-points): 6.3 min on 16 vCPUs (Intel Xeon).", "Together these used 2.5 vCPU-hours."]}}